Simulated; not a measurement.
{"series": "Loss of dmap from M(dmap) as a radical, in the gas", "what_changes": "the central atom, M", "about": "These values are gathered from the members' own records, and the series may have further members that aren't given here. A pair of members is compared in the methods that have both. The methods disagree on it if two put it in opposite orders, each by more than any stated margin, and it's otherwise too close to tell if one is within that margin. Signs are counted likewise. A percentage is null where the mean size is within the margin. Agreement between methods doesn't show that they're right.", "quantities": [{"quantity": "the reaction's enthalpy at 298 K, in kJ/mol", "methods_and_checks": [{"for": ["Li(dmap)", "Ga(dmap)", "In(dmap)"], "about": "Single points, in Gaussian bases, on PBE0-D3(BJ) structures, with shared vibrational and spin–orbit terms. CCSD(T) is in a triple-zeta basis, with MP2's correction to quadruple zeta. A member may never have been made. The check that follows covers only the members that are marked as within it. On 36 measured main-group bond enthalpies (nearly all to H, halogens or alkyls, and none of them to Ga or In), ωB97M-V is off by a mean of 10 kJ/mol (3.1%), and passes the marks that were set beforehand."}, {"for": ["Cu(dmap)", "Ag(dmap)"], "about": "Single points, in Gaussian bases, on PBE0-D3(BJ) structures, with shared vibrational and spin–orbit terms. CCSD(T) is in a triple-zeta basis, with MP2's correction to quadruple zeta. A member may never have been made. The check that follows covers only the members that are marked as within it. On 30 measured transition metals' bond enthalpies (nearly all to F, Cl or methyl, and none of them to Zr or Hf), ωB97M-V is off by a mean of 18 kJ/mol (4.8%), and passes the marks that were set beforehand."}], "members": [{"member": "Li(dmap)", "ωB97M-V": 418.8, "PBE0-D3(BJ)": 384.9, "r²SCAN-D4": 371.7, "ωB97M(2)": 415.4, "CCSD(T)": 431.4}, {"member": "Cu(dmap)", "note": "ωB97M-V's reaction energy is 41 kJ/mol below CCSD(T)'s 351 (both electronic), so the main value is unsure. The DFT code warned of Cu in CCSD(T) (reference not lowest), so that method's value is less sure.", "ωB97M-V": 304.7, "PBE0-D3(BJ)": 268.8, "r²SCAN-D4": 279.6, "ωB97M(2)": 325.7, "CCSD(T)": 345.7}, {"member": "Ag(dmap)", "ωB97M-V": 225.6, "PBE0-D3(BJ)": 186.9, "r²SCAN-D4": 186.4, "ωB97M(2)": 226.6, "CCSD(T)": 234.6}, {"member": "Ga(dmap)", "ωB97M-V": 427.4, "PBE0-D3(BJ)": 407.5, "r²SCAN-D4": 401.4, "ωB97M(2)": 440.1, "CCSD(T)": 443.9}, {"member": "In(dmap)", "note": "In has a degenerate ground state, whose spin–orbit lowering (about 19 kJ/mol to first order) is treated only roughly, and may be missed in part or wholly. Every method shares that error.", "ωB97M-V": 369.9, "PBE0-D3(BJ)": 348.1, "r²SCAN-D4": 342.1, "ωB97M(2)": 381.2, "CCSD(T)": 385.0}], "agreement": {"margin": 4.0, "all methods": {"on_each_member's_sign": {"agree": 5, "disagree": 0}, "on_each_pair's_order": {"agree": 10, "disagree": 0}}, "PBE0-D3(BJ) against ωB97M-V": {"on_each_member's_sign": {"agree": 5, "disagree": 0}, "on_each_pair's_order": {"agree": 10, "disagree": 0}, "mean_difference": -30.0, "mean_absolute_difference_as_percent_of_the_mean_size": 8.6, "mean_absolute_difference_in_changes_between_members_as_percent_of_their_mean_size": 10.0}, "r²SCAN-D4 against ωB97M-V": {"on_each_member's_sign": {"agree": 5, "disagree": 0}, "on_each_pair's_order": {"agree": 10, "disagree": 0}, "mean_difference": -33.0, "mean_absolute_difference_as_percent_of_the_mean_size": 9.5, "mean_absolute_difference_in_changes_between_members_as_percent_of_their_mean_size": 11.0}, "ωB97M(2) against ωB97M-V": {"on_each_member's_sign": {"agree": 5, "disagree": 0}, "on_each_pair's_order": {"agree": 10, "disagree": 0}, "mean_difference": 8.52, "mean_absolute_difference_as_percent_of_the_mean_size": 2.8, "mean_absolute_difference_in_changes_between_members_as_percent_of_their_mean_size": 11.7}, "CCSD(T) against ωB97M-V": {"on_each_member's_sign": {"agree": 5, "disagree": 0}, "on_each_pair's_order": {"agree": 10, "disagree": 0}, "mean_difference": 18.8, "mean_absolute_difference_as_percent_of_the_mean_size": 5.4, "mean_absolute_difference_in_changes_between_members_as_percent_of_their_mean_size": 13.1}}}]}